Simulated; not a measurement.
{"material": "amorphous Be₀.₇Hf₀.₃O₁.₃ on InGaAs₂", "family": "amorphous insulators on silicon, germanium and other cubic channels", "design": {"channel": "InGaAs2", "host": "Be", "guest": "Hf", "share": 0.3, "nitrogen": 0}, "what": "one periodic stack of amorphous Be₀.₇Hf₀.₃O₁.₃ and InGaAs₂(001), with two interfaces", "formula": "Be53Ga24Hf23In24As40O111", "method": "A stack is periodic, with two abrupt interfaces on InGaAs₂(001), and has no native oxide, interlayer, hydrogen or fixed charge. Both of the channel's faces end in Ga and In. The insulator has just enough extra anions to take the electrons of the faces' cut bonds. The channel is an unstrained, ordered cell of eight atoms, and not a random alloy. The insulator was melted and quenched between the faces by the learned potential PET-MAD, with every mass set to 25 u, under restraints that keep the channel whole, its back bonds free of anions, the anions apart and the film unpolarised. Then r²SCAN relaxed it for up to about eight steps at one k-point, with the channel's inner planes held, and lined up the two sides by the potentials at their atoms. The insulator's edges are medians over 6 cells of the glass alone, which PET-MAD quenched and r²SCAN relaxed. They are from PBE0 with 1/ε∞ of exact exchange, in one snapshot of PET-MAD's zero-point and 300 K vibrations. The channel's edges are HSE06's at r²SCAN's lattice, with the valence edge raised as spin–orbit coupling raises r²SCAN's. The code is our DFT code, but for the channel's lattice and spin–orbit shift and the glass's ε∞, which are VASP's.", "check_against_measurements": {"summary": "This method failed its check, against internal photoemission from one group on 12 channels and photoemission from seven groups on silicon. Between channels, a change in the insulator's conduction edge over the channel's valence edge was 0.68 eV off (root mean square), where 0.5 was allowed and predicting no change gives 0.70. A change of insulator was 0.69 eV off for electrons, against 0.64, and 0.87 for holes, against 0.92. Without silica, both were about twice as far off as predicting no change. Against internal photoemission, the conduction edges of insulators other than silica lay 0.5 eV too low on silicon, on average, and 0.5 eV too high on germanium. Barriers for holes were 0.7 eV too high on average, and Al₂O₃'s and HfO₂'s on silicon 0.9 to 2.3 eV too high. Nine of the alloy channels weren't compared, SiGe among them. The channel's gap, which the barrier for electrons subtracts, is unchecked, as are the density, the permittivity and the bonds.", "properties": {}}, "caveats": ["The potential feels no long-range field, and it sets where the ions near the interface end up, and so the interface's dipole. Melting eight pairs again in r²SCAN moved their mean barriers by up to 0.7 eV, and the standard errors leave that out.", "A stack has a gap if r²SCAN gives it over 0.3 eV at its one k-point. The others are averaged in, and the mean is unsound if they are the majority.", "By our own rule, a cell is partly crystallised if its cations' strongest Bragg peak is over half a perfect crystal's. Glassy ones have 0.15 to 0.4 of it, and some lie between.", "The hybrid's gaps of these glasses can miss those of real films by about 2 eV either way. Silica's is 9.9 eV against a measured 8.9 (Afanas'ev and Stesmans, 2000)."], "this_stack": {"electron_barrier_ev": 3.295, "hole_barrier_ev": 3.295, "r2scan_gap_at_one_k_point_ev": 1.445}, "mean_of_all_stacks": {"electron_barrier_ev": 3.339, "hole_barrier_ev": 3.252, "percent_with_a_gap": 100.0}, "partly_crystallised": false, "strongest_bragg_peak_of_the_cations": 0.161, "mean_atom_of_the_channel_faces": {"bonds_to_insulator_anions": 2.25, "bonds_to_insulator_cations": 0.125, "bonds_along_the_face": 0.0, "share_with_under_four_bonds": 0.0}, "largest_force_left_ev_angstrom": 0.076, "quench_ps": 14.7, "structure_from_learned_potential": {"lattice_angstrom": [[11.782, 0.0, 0.0], [0.0, 11.782, 0.0], [0.0, 0.0, 30.849]], "sites_fractional": [["Ga", 0.983, 0.9892, 0.4814], ["In", 0.2897, 0.2777, 0.4841], ["Ga", 0.0391, 0.5299, 0.476], ["In", 0.2771, 0.7942, 0.4821], ["Ga", 0.536, 0.0019, 0.4866], ["In", 0.7203, 0.2338, 0.4843], ["Ga", 0.5051, 0.4855, 0.4657], ["In", 0.7767, 0.7759, 0.4582], ["As", 0.1411, 0.3837, 0.4323], ["As", 0.3995, 0.1281, 0.4363], ["As", 0.1174, 0.8817, 0.4327], ["As", 0.3906, 0.6395, 0.4319], ["As", 0.6249, 0.363, 0.4245], ["As", 0.8854, 0.1364, 0.4362], ["As", 0.6192, 0.8928, 0.424], ["As", 0.9064, 0.6273, 0.4257], ["Ga", 0.0074, 0.259, 0.3858], ["In", 0.2573, 0.0104, 0.3853], ["Ga", 0.0115, 0.7575, 0.3802], ["In", 0.2612, 0.5112, 0.3818], ["Ga", 0.4972, 0.2449, 0.3812], ["In", 0.7626, 0.0159, 0.3812], ["Ga", 0.5033, 0.7559, 0.3813], ["In", 0.7579, 0.504, 0.3816], ["As", 0.1151, 0.125, 0.3342], ["As", 0.385, 0.375, 0.3342], ["As", 0.1151, 0.625, 0.3342], ["As", 0.385, 0.875, 0.3342], ["As", 0.6151, 0.125, 0.3342], ["As", 0.885, 0.375, 0.3342], ["As", 0.6151, 0.625, 0.3342], ["As", 0.885, 0.875, 0.3342], ["Ga", 0.0, 0.0, 0.2864], ["In", 0.25, 0.25, 0.2864], ["Ga", 0.0, 0.5, 0.2864], ["In", 0.25, 0.75, 0.2864], ["Ga", 0.5, 0.0, 0.2864], ["In", 0.75, 0.25, 0.2864], ["Ga", 0.5, 0.5, 0.2864], ["In", 0.75, 0.75, 0.2864], ["As", 0.1151, 0.375, 0.2387], ["As", 0.385, 0.125, 0.2387], ["As", 0.1151, 0.875, 0.2387], ["As", 0.385, 0.625, 0.2387], ["As", 0.6151, 0.375, 0.2387], ["As", 0.885, 0.125, 0.2387], ["As", 0.6151, 0.875, 0.2387], ["As", 0.885, 0.625, 0.2387], ["Ga", 0.0, 0.25, 0.191], ["In", 0.25, 0.0, 0.191], ["Ga", 0.0, 0.75, 0.191], ["In", 0.25, 0.5, 0.191], ["Ga", 0.5, 0.25, 0.191], ["In", 0.75, 0.0, 0.191], ["Ga", 0.5, 0.75, 0.191], ["In", 0.75, 0.5, 0.191], ["As", 0.1151, 0.125, 0.1432], ["As", 0.385, 0.375, 0.1432], ["As", 0.1151, 0.625, 0.1432], ["As", 0.385, 0.875, 0.1432], ["As", 0.6151, 0.125, 0.1432], ["As", 0.885, 0.375, 0.1432], ["As", 0.6151, 0.625, 0.1432], ["As", 0.885, 0.875, 0.1432], ["Ga", 0.0006, 0.0054, 0.0937], ["In", 0.2573, 0.2432, 0.0919], ["Ga", 0.0051, 0.4937, 0.1005], ["In", 0.252, 0.7493, 0.0943], ["Ga", 0.4962, 0.0034, 0.0939], ["In", 0.7554, 0.2428, 0.0923], ["Ga", 0.4953, 0.5011, 0.0932], ["In", 0.7485, 0.7507, 0.0984], ["As", 0.1098, 0.3744, 0.0504], ["As", 0.386, 0.1157, 0.0371], ["As", 0.1184, 0.882, 0.0477], ["As", 0.3786, 0.6217, 0.0431], ["As", 0.6155, 0.3691, 0.0433], ["As", 0.8854, 0.1151, 0.039], ["As", 0.622, 0.8791, 0.0514], ["As", 0.8842, 0.6146, 0.058], ["Ga", 0.9974, 0.2599, 0.9979], ["In", 0.2692, 0.9545, 0.9878], ["Ga", 0.9828, 0.7521, 0.0136], ["In", 0.1995, 0.5235, 0.9995], ["Ga", 0.5381, 0.2201, 0.9938], ["In", 0.7442, 0.9781, 0.9912], ["Ga", 0.5141, 0.7522, 0.0061], ["In", 0.7819, 0.4763, 0.0059], ["Hf", 0.2278, 0.8124, 0.62], ["O", 0.0135, 0.0867, 0.7842], ["O", 0.6826, 0.8901, 0.9293], ["O", 0.071, 0.851, 0.6493], ["Be", 0.8816, 0.0498, 0.6149], ["Be", 0.1876, 0.9542, 0.7199], ["Be", 0.7109, 0.9553, 0.8066], ["O", 0.9627, 0.7835, 0.7256], ["O", 0.2717, 0.8589, 0.6886], ["O", 0.8888, 0.3556, 0.9705], ["O", 0.4345, 0.8581, 0.9713], ["O", 0.5111, 0.2637, 0.842], ["Be", 0.6079, 0.7902, 0.8108], ["O", 0.1242, 0.044, 0.6882], ["O", 0.8354, 0.0212, 0.876], ["Hf", 0.9219, 0.3811, 0.5543], ["O", 0.0336, 0.3582, 0.8701], ["Be", 0.501, 0.3626, 0.6283], ["Be", 0.0158, 0.648, 0.5677], ["Be", 0.4049, 0.8492, 0.7967], ["Be", 0.3732, 0.787, 0.936], ["O", 0.4071, 0.8054, 0.6178], ["O", 0.0321, 0.1273, 0.8833], ["Be", 0.546, 0.5695, 0.8132], ["O", 0.2795, 0.7581, 0.5489], ["Be", 0.4033, 0.7031, 0.855], ["Be", 0.9647, 0.0204, 0.8692], ["O", 0.4877, 0.7203, 0.6863], ["O", 0.2052, 0.219, 0.6313], ["O", 0.3364, 0.3905, 0.8009], ["O", 0.9393, 0.5287, 0.5834], ["Hf", 0.133, 0.1213, 0.5745], ["Be", 0.5587, 0.623, 0.9186], ["Be", 0.4074, 0.2809, 0.8119], ["O", 0.2202, 0.5594, 0.7367], ["O", 0.5873, 0.4008, 0.5917], ["O", 0.7687, 0.9085, 0.6959], ["Hf", 0.7631, 0.7256, 0.9388], ["O", 0.7688, 0.3095, 0.5451], ["Hf", 0.1911, 0.8778, 0.8838], ["O", 0.5905, 0.5095, 0.5141], ["O", 0.2872, 0.6527, 0.6508], ["Be", 0.6714, 0.3075, 0.578], ["Be", 0.8383, 0.6129, 0.5825], ["O", 0.9292, 0.4576, 0.703], ["O", 0.3187, 0.3301, 0.71], ["O", 0.4983, 0.6636, 0.5512], ["O", 0.1694, 0.0012, 0.9327], ["Be", 0.3579, 0.0638, 0.7746], ["O", 0.7588, 0.2965, 0.6877], ["O", 0.2389, 0.9871, 0.6015], ["O", 0.3637, 0.9305, 0.8933], ["Be", 0.3635, 0.9581, 0.6962], ["O", 0.4364, 0.5298, 0.718], ["O", 0.3481, 0.1687, 0.8036], ["O", 0.7683, 0.4304, 0.8864], ["Be", 0.812, 0.431, 0.6824], ["O", 0.2445, 0.2423, 0.5474], ["O", 0.4566, 0.7193, 0.9059], ["Hf", 0.2119, 0.4031, 0.7565], ["O", 0.6099, 0.6734, 0.9673], ["O", 0.6847, 0.1998, 0.8847], ["Be", 0.6395, 0.6196, 0.5363], ["Be", 0.0209, 0.7579, 0.6799], ["O", 0.8331, 0.106, 0.656], ["O", 0.6727, 0.8799, 0.8482], ["O", 0.6074, 0.128, 0.5187], ["O", 0.427, 0.5851, 0.831], ["O", 0.5326, 0.2681, 0.9352], ["O", 0.6741, 0.642, 0.8889], ["O", 0.0108, 0.0483, 0.6123], ["Be", 0.541, 0.9719, 0.7543], ["Be", 0.1348, 0.7175, 0.942], ["O", 0.6986, 0.7092, 0.7044], ["Be", 0.4217, 0.405, 0.702], ["Hf", 0.9752, 0.7433, 0.8466], ["O", 0.9455, 0.5595, 0.8589], ["O", 0.3079, 0.4445, 0.881], ["O", 0.1041, 0.2297, 0.9547], ["Be", 0.2263, 0.7396, 0.8045], ["O", 0.0954, 0.723, 0.7985], ["Hf", 0.3296, 0.6745, 0.7156], ["O", 0.7164, 0.272, 0.7717], ["Be", 0.6498, 0.5184, 0.6121], ["O", 0.0924, 0.6664, 0.9841], ["O", 0.7076, 0.7204, 0.5156], ["O", 0.7217, 0.4967, 0.6557], ["O", 0.8401, 0.9308, 0.7881], ["O", 0.2458, 0.7861, 0.9424], ["O", 0.679, 0.0875, 0.8147], ["O", 0.6719, 0.2072, 0.6093], ["O", 0.384, 0.3786, 0.6087], ["Hf", 0.8013, 0.7965, 0.7479], ["O", 0.6171, 0.9193, 0.5348], ["O", 0.4135, 0.9011, 0.5017], ["Be", 0.8375, 0.2979, 0.7979], ["Be", 0.6742, 0.1418, 0.7666], ["Be", 0.6024, 0.1522, 0.922], ["O", 0.8579, 0.8158, 0.984], ["O", 0.0568, 0.6363, 0.6732], ["Be", 0.894, 0.0418, 0.7721], ["Be", 0.5933, 0.1484, 0.8483], ["O", 0.4039, 0.4075, 0.5036], ["Hf", 0.7623, 0.5703, 0.8362], ["Be", 0.8119, 0.2373, 0.7324], ["O", 0.6351, 0.6596, 0.8009], ["Be", 0.3637, 0.03, 0.6152], ["O", 0.0332, 0.9153, 0.8478], ["O", 0.0775, 0.7418, 0.8988], ["Be", 0.7732, 0.9058, 0.8828], ["Be", 0.6927, 0.405, 0.7787], ["O", 0.5147, 0.4921, 0.9149], ["Be", 0.0283, 0.5105, 0.6753], ["O", 0.6445, 0.8291, 0.6065], ["Be", 0.1544, 0.599, 0.6398], ["O", 0.6529, 0.4536, 0.7344], ["Be", 0.2042, 0.6358, 0.5537], ["O", 0.4601, 0.0076, 0.5833], ["Be", 0.067, 0.9829, 0.6506], ["O", 0.0721, 0.0566, 0.5218], ["Hf", 0.2411, 0.1728, 0.6913], ["Hf", 0.4476, 0.4958, 0.559], ["O", 0.7152, 0.5849, 0.5778], ["Hf", 0.626, 0.0475, 0.5852], ["O", 0.9239, 0.2814, 0.7556], ["Hf", 0.536, 0.889, 0.8899], ["Be", 0.6412, 0.3534, 0.7016], ["O", 0.3255, 0.7656, 0.7713], ["O", 0.1272, 0.9096, 0.7613], ["O", 0.6212, 0.4583, 0.8226], ["Be", 0.3884, 0.4586, 0.9218], ["Be", 0.9417, 0.4193, 0.7547], ["O", 0.1299, 0.4625, 0.6428], ["Be", 0.3551, 0.4805, 0.8373], ["Be", 0.9815, 0.2325, 0.862], ["Be", 0.0105, 0.4555, 0.8327], ["O", 0.2964, 0.0402, 0.7329], ["Hf", 0.7777, 0.8375, 0.5558], ["O", 0.6111, 0.0246, 0.6517], ["Be", 0.433, 0.6821, 0.6386], ["Be", 0.5254, 0.0597, 0.6889], ["Hf", 0.9256, 0.4565, 0.9178], ["O", 0.0888, 0.6197, 0.5217], ["O", 0.1292, 0.6732, 0.5963], ["O", 0.5743, 0.1007, 0.7363], ["Be", 0.0299, 0.199, 0.7591], ["O", 0.2544, 0.195, 0.8965], ["O", 0.8497, 0.7928, 0.8879], ["O", 0.8478, 0.5794, 0.952], ["O", 0.307, 0.4183, 0.9589], ["O", 0.1388, 0.2483, 0.7388], ["O", 0.8492, 0.6976, 0.8024], ["O", 0.2201, 0.0008, 0.8348], ["O", 0.0865, 0.4715, 0.9405], ["O", 0.4911, 0.9302, 0.7075], ["O", 0.5277, 0.3549, 0.6771], ["Hf", 0.1906, 0.3518, 0.9162], ["O", 0.6333, 0.1069, 0.9689], ["Be", 0.0601, 0.801, 0.7595], ["O", 0.7965, 0.9982, 0.5824], ["O", 0.8282, 0.441, 0.7933], ["Hf", 0.5942, 0.5766, 0.6927], ["Be", 0.1274, 0.1253, 0.9197], ["Hf", 0.4725, 0.8298, 0.5583], ["O", 0.9435, 0.4183, 0.496], ["Be", 0.782, 0.1352, 0.8565], ["O", 0.4844, 0.7996, 0.8326], ["O", 0.8063, 0.103, 0.7392], ["O", 0.3854, 0.0746, 0.663], ["O", 0.2745, 0.7498, 0.8506], ["Be", 0.7489, 0.2021, 0.65], ["Hf", 0.3467, 0.0893, 0.8624], ["O", 0.0556, 0.4401, 0.7862], ["O", 0.2719, 0.5186, 0.5633], ["Hf", 0.2143, 0.3697, 0.5974], ["Hf", 0.6178, 0.8515, 0.6701], ["Be", 0.7951, 0.0355, 0.6953], ["O", 0.0474, 0.2883, 0.5765], ["O", 0.4393, 0.9732, 0.7908], ["O", 0.8994, 0.7286, 0.575], ["O", 0.6375, 0.8775, 0.7709], ["Hf", 0.6086, 0.3648, 0.8847], ["O", 0.5239, 0.0654, 0.8828], ["O", 0.5232, 0.5765, 0.6295], ["Be", 0.1027, 0.9885, 0.8023], ["O", 0.8684, 0.2263, 0.8381], ["O", 0.868, 0.892, 0.5017]]}, "structure_after_r2scan": {"lattice_angstrom": [[11.782, 0.0, 0.0], [0.0, 11.782, 0.0], [0.0, 0.0, 30.849]], "sites_fractional": [["Ga", 0.9758, 0.9851, 0.4809], ["In", 0.2809, 0.2745, 0.4848], ["Ga", 0.0275, 0.5248, 0.4769], ["In", 0.2706, 0.7904, 0.4834], ["Ga", 0.527, 0.9988, 0.4882], ["In", 0.71, 0.2295, 0.4852], ["Ga", 0.4974, 0.4829, 0.4663], ["In", 0.7667, 0.77, 0.4585], ["As", 0.1333, 0.3814, 0.4332], ["As", 0.3942, 0.1267, 0.4367], ["As", 0.1122, 0.8775, 0.433], ["As", 0.3866, 0.639, 0.4326], ["As", 0.6193, 0.3609, 0.4253], ["As", 0.8797, 0.1355, 0.4372], ["As", 0.6126, 0.8913, 0.4247], ["As", 0.9005, 0.6257, 0.4257], ["Ga", 0.0041, 0.2572, 0.3862], ["In", 0.2536, 0.0066, 0.386], ["Ga", 0.0083, 0.7546, 0.3803], ["In", 0.2577, 0.5079, 0.3829], ["Ga", 0.4942, 0.2428, 0.3813], ["In", 0.7592, 0.0126, 0.382], ["Ga", 0.5008, 0.7534, 0.3815], ["In", 0.7538, 0.5002, 0.3823], ["As", 0.1151, 0.125, 0.3342], ["As", 0.385, 0.375, 0.3342], ["As", 0.1151, 0.625, 0.3342], ["As", 0.385, 0.875, 0.3342], ["As", 0.6151, 0.125, 0.3342], ["As", 0.885, 0.375, 0.3342], ["As", 0.6151, 0.625, 0.3342], ["As", 0.885, 0.875, 0.3342], ["Ga", 0.0, 0.0, 0.2864], ["In", 0.25, 0.25, 0.2864], ["Ga", 0.0, 0.5, 0.2864], ["In", 0.25, 0.75, 0.2864], ["Ga", 0.5, 0.0, 0.2864], ["In", 0.75, 0.25, 0.2864], ["Ga", 0.5, 0.5, 0.2864], ["In", 0.75, 0.75, 0.2864], ["As", 0.1151, 0.375, 0.2387], ["As", 0.385, 0.125, 0.2387], ["As", 0.1151, 0.875, 0.2387], ["As", 0.385, 0.625, 0.2387], ["As", 0.6151, 0.375, 0.2387], ["As", 0.885, 0.125, 0.2387], ["As", 0.6151, 0.875, 0.2387], ["As", 0.885, 0.625, 0.2387], ["Ga", 0.0, 0.25, 0.191], ["In", 0.25, 0.0, 0.191], ["Ga", 0.0, 0.75, 0.191], ["In", 0.25, 0.5, 0.191], ["Ga", 0.5, 0.25, 0.191], ["In", 0.75, 0.0, 0.191], ["Ga", 0.5, 0.75, 0.191], ["In", 0.75, 0.5, 0.191], ["As", 0.1151, 0.125, 0.1432], ["As", 0.385, 0.375, 0.1432], ["As", 0.1151, 0.625, 0.1432], ["As", 0.385, 0.875, 0.1432], ["As", 0.6151, 0.125, 0.1432], ["As", 0.885, 0.375, 0.1432], ["As", 0.6151, 0.625, 0.1432], ["As", 0.885, 0.875, 0.1432], ["Ga", 0.9994, 0.005, 0.0938], ["In", 0.2561, 0.243, 0.0917], ["Ga", 0.0038, 0.4945, 0.1002], ["In", 0.2502, 0.7502, 0.0943], ["Ga", 0.4942, 0.0039, 0.0938], ["In", 0.7525, 0.2443, 0.0922], ["Ga", 0.4937, 0.5016, 0.093], ["In", 0.7464, 0.7523, 0.0986], ["As", 0.1049, 0.3706, 0.0508], ["As", 0.3794, 0.1106, 0.0369], ["As", 0.1138, 0.8799, 0.0474], ["As", 0.3735, 0.62, 0.0426], ["As", 0.6089, 0.3671, 0.043], ["As", 0.8799, 0.1114, 0.0397], ["As", 0.6178, 0.8783, 0.0512], ["As", 0.8791, 0.613, 0.0582], ["Ga", 0.99, 0.256, 0.9989], ["In", 0.2617, 0.9495, 0.9863], ["Ga", 0.976, 0.7499, 0.0136], ["In", 0.1917, 0.5209, 0.0002], ["Ga", 0.5291, 0.2161, 0.9943], ["In", 0.7382, 0.9762, 0.9906], ["Ga", 0.5092, 0.7516, 0.0062], ["In", 0.7768, 0.473, 0.007], ["Hf", 0.213, 0.8064, 0.6198], ["O", 0.9968, 0.0807, 0.7848], ["O", 0.6718, 0.8852, 0.9305], ["O", 0.0549, 0.8466, 0.6491], ["Be", 0.869, 0.0466, 0.6159], ["Be", 0.1701, 0.9481, 0.7203], ["Be", 0.6947, 0.9485, 0.8082], ["O", 0.9465, 0.7777, 0.7261], ["O", 0.2548, 0.8527, 0.6893], ["O", 0.8802, 0.3503, 0.9717], ["O", 0.4303, 0.8527, 0.9683], ["O", 0.4944, 0.254, 0.8428], ["Be", 0.592, 0.785, 0.8132], ["O", 0.1082, 0.0386, 0.6884], ["O", 0.8214, 0.0151, 0.8771], ["Hf", 0.9085, 0.3761, 0.5554], ["O", 0.0208, 0.3512, 0.8706], ["Be", 0.4866, 0.3588, 0.6289], ["Be", 0.0007, 0.6419, 0.5686], ["Be", 0.3876, 0.8422, 0.7994], ["Be", 0.3628, 0.7695, 0.9389], ["O", 0.3927, 0.8003, 0.6189], ["O", 0.0177, 0.1213, 0.8846], ["Be", 0.5323, 0.5633, 0.8144], ["O", 0.2618, 0.7542, 0.5499], ["Be", 0.3893, 0.6954, 0.8565], ["Be", 0.9507, 0.0144, 0.8704], ["O", 0.4702, 0.7144, 0.6875], ["O", 0.1932, 0.2141, 0.6319], ["O", 0.3234, 0.3852, 0.8015], ["O", 0.9229, 0.524, 0.5841], ["Hf", 0.1226, 0.1159, 0.575], ["Be", 0.5488, 0.6152, 0.9198], ["Be", 0.3929, 0.2748, 0.8118], ["O", 0.2036, 0.551, 0.7368], ["O", 0.5738, 0.3964, 0.5925], ["O", 0.7524, 0.9027, 0.697], ["Hf", 0.7533, 0.7208, 0.94], ["O", 0.7557, 0.3061, 0.5461], ["Hf", 0.1787, 0.8751, 0.8841], ["O", 0.58, 0.5057, 0.5153], ["O", 0.2719, 0.6474, 0.6513], ["Be", 0.6579, 0.3033, 0.579], ["Be", 0.8229, 0.6095, 0.5837], ["O", 0.9137, 0.4531, 0.7041], ["O", 0.3027, 0.3237, 0.7107], ["O", 0.4846, 0.6598, 0.5516], ["O", 0.1554, 0.9952, 0.9335], ["Be", 0.3373, 0.0555, 0.7758], ["O", 0.7429, 0.2909, 0.689], ["O", 0.227, 0.982, 0.6021], ["O", 0.3494, 0.9295, 0.8924], ["Be", 0.3465, 0.9514, 0.6977], ["O", 0.4202, 0.5235, 0.7187], ["O", 0.3313, 0.1647, 0.8024], ["O", 0.7558, 0.4237, 0.8879], ["Be", 0.7964, 0.4263, 0.6837], ["O", 0.2328, 0.2381, 0.5477], ["O", 0.4419, 0.7065, 0.907], ["Hf", 0.1973, 0.3954, 0.7577], ["O", 0.601, 0.6682, 0.9679], ["O", 0.6713, 0.1943, 0.8853], ["Be", 0.6261, 0.617, 0.5374], ["Be", 0.0054, 0.7539, 0.6803], ["O", 0.8185, 0.1006, 0.657], ["O", 0.6564, 0.874, 0.8502], ["O", 0.596, 0.1261, 0.5202], ["O", 0.4131, 0.5786, 0.8317], ["O", 0.5189, 0.2617, 0.9358], ["O", 0.6631, 0.6355, 0.8902], ["O", 0.9977, 0.0458, 0.6124], ["Be", 0.5233, 0.9659, 0.7565], ["Be", 0.1246, 0.7128, 0.9424], ["O", 0.6811, 0.7047, 0.7056], ["Be", 0.4058, 0.3986, 0.703], ["Hf", 0.9626, 0.7372, 0.8479], ["O", 0.9336, 0.5533, 0.8596], ["O", 0.3005, 0.4339, 0.8822], ["O", 0.0944, 0.2236, 0.9555], ["Be", 0.2121, 0.7324, 0.8053], ["O", 0.0812, 0.7176, 0.7991], ["Hf", 0.3122, 0.6677, 0.7164], ["O", 0.7003, 0.2658, 0.7731], ["Be", 0.6341, 0.5143, 0.6132], ["O", 0.0835, 0.6615, 0.9843], ["O", 0.6952, 0.717, 0.516], ["O", 0.7057, 0.4909, 0.6568], ["O", 0.8233, 0.9243, 0.789], ["O", 0.2362, 0.781, 0.9433], ["O", 0.6636, 0.0808, 0.816], ["O", 0.6594, 0.2035, 0.6105], ["O", 0.3702, 0.3742, 0.609], ["Hf", 0.7852, 0.7896, 0.7491], ["O", 0.6085, 0.9179, 0.5353], ["O", 0.4067, 0.8953, 0.5033], ["Be", 0.8225, 0.2918, 0.7991], ["Be", 0.6562, 0.136, 0.7682], ["Be", 0.5888, 0.1461, 0.9227], ["O", 0.8514, 0.813, 0.9836], ["O", 0.0426, 0.6323, 0.674], ["Be", 0.8768, 0.0355, 0.7731], ["Be", 0.5796, 0.1418, 0.8499], ["O", 0.393, 0.4058, 0.5031], ["Hf", 0.7493, 0.5649, 0.8373], ["Be", 0.7951, 0.2311, 0.7337], ["O", 0.6204, 0.6547, 0.8026], ["Be", 0.3508, 0.025, 0.6165], ["O", 0.0193, 0.9106, 0.8485], ["O", 0.0662, 0.7372, 0.8996], ["Be", 0.7579, 0.8996, 0.8842], ["Be", 0.677, 0.3991, 0.7797], ["O", 0.5051, 0.4848, 0.9166], ["Be", 0.0133, 0.5066, 0.6765], ["O", 0.6249, 0.8308, 0.607], ["Be", 0.1391, 0.5935, 0.6405], ["O", 0.6374, 0.4478, 0.7355], ["Be", 0.1885, 0.6308, 0.5542], ["O", 0.4481, 0.0042, 0.5846], ["Be", 0.0523, 0.9783, 0.6505], ["O", 0.0649, 0.0491, 0.522], ["Hf", 0.2255, 0.1667, 0.6922], ["Hf", 0.4341, 0.4923, 0.5594], ["O", 0.6989, 0.5852, 0.5799], ["Hf", 0.6142, 0.043, 0.5872], ["O", 0.9075, 0.2754, 0.7562], ["Hf", 0.5199, 0.8828, 0.893], ["Be", 0.6253, 0.3489, 0.7022], ["O", 0.3112, 0.7589, 0.7723], ["O", 0.1098, 0.904, 0.7617], ["O", 0.6067, 0.4517, 0.8237], ["Be", 0.3793, 0.4492, 0.9233], ["Be", 0.9266, 0.4133, 0.7559], ["O", 0.1136, 0.4576, 0.6434], ["Be", 0.3433, 0.4728, 0.8385], ["Be", 0.9681, 0.2266, 0.863], ["Be", 0.9976, 0.4489, 0.834], ["O", 0.2792, 0.0325, 0.7336], ["Hf", 0.7689, 0.836, 0.555], ["O", 0.5968, 0.0219, 0.6542], ["Be", 0.4166, 0.6771, 0.64], ["Be", 0.5085, 0.0541, 0.691], ["Hf", 0.9152, 0.4503, 0.9187], ["O", 0.0737, 0.6149, 0.5227], ["O", 0.1137, 0.6663, 0.5971], ["O", 0.5559, 0.0948, 0.7384], ["Be", 0.0131, 0.1932, 0.7598], ["O", 0.2398, 0.1874, 0.8964], ["O", 0.8361, 0.7873, 0.8881], ["O", 0.8393, 0.5752, 0.9521], ["O", 0.2972, 0.4121, 0.9605], ["O", 0.1219, 0.2421, 0.7395], ["O", 0.8357, 0.6914, 0.8034], ["O", 0.2057, 0.9974, 0.8346], ["O", 0.0767, 0.4666, 0.9405], ["O", 0.4744, 0.9239, 0.7092], ["O", 0.5118, 0.3495, 0.6778], ["Hf", 0.1809, 0.3453, 0.918], ["O", 0.6242, 0.1034, 0.9694], ["Be", 0.0441, 0.7946, 0.7601], ["O", 0.7848, 0.9936, 0.5836], ["O", 0.813, 0.4348, 0.7942], ["Hf", 0.5775, 0.5714, 0.6938], ["Be", 0.1163, 0.1202, 0.92], ["Hf", 0.466, 0.8261, 0.5607], ["O", 0.9327, 0.4133, 0.4972], ["Be", 0.7688, 0.129, 0.8577], ["O", 0.469, 0.7938, 0.8349], ["O", 0.7898, 0.0968, 0.74], ["O", 0.3708, 0.0682, 0.6644], ["O", 0.2608, 0.7447, 0.8513], ["Be", 0.7345, 0.1973, 0.6514], ["Hf", 0.3356, 0.0861, 0.8618], ["O", 0.0404, 0.4326, 0.7872], ["O", 0.2578, 0.514, 0.563], ["Hf", 0.2006, 0.3653, 0.5979], ["Hf", 0.6003, 0.8473, 0.6715], ["Be", 0.7784, 0.0297, 0.6962], ["O", 0.0356, 0.2843, 0.5764], ["O", 0.4208, 0.9671, 0.7927], ["O", 0.8859, 0.724, 0.5754], ["O", 0.6198, 0.872, 0.7728], ["Hf", 0.5963, 0.3581, 0.8855], ["O", 0.5126, 0.0593, 0.8847], ["O", 0.5071, 0.5718, 0.6304], ["Be", 0.0867, 0.9834, 0.8028], ["O", 0.8547, 0.22, 0.8389], ["O", 0.8587, 0.8881, 0.5015]]}, "definitions": "The barrier for holes is the channel's valence edge less the insulator's, and that for electrons is the insulator's conduction edge less the channel's. By our own rule, the glass's valence edge passes over one filled level for every 20 anions, which in oxides usually puts it 0.2 to 0.7 eV under the highest, and with nitrogen can put it further. Its conduction edge passes over up to as many empty levels that are spread over fewer than ten atoms.", "run_times": ["r²SCAN and HSE06 on the channel's crystal in our DFT code (8 atoms): 279 s on 16 vCPUs (AMD EPYC).", "melt, quench and vibrations of the glass with PET-MAD, 6 runs (124 atoms): 1,548 to 3,564 s each on 4 vCPUs (AMD EPYC, Intel Xeon).", "r²SCAN relaxation of the glass in our DFT code, 6 runs (124 atoms): 141 to 421 s each on 16 vCPUs (AMD EPYC, Intel Xeon).", "levels of the glass in our DFT code, once with HSE06 and twice with dielectric-dependent PBE0, 6 runs (124 atoms): 295 to 444 s each on 16 vCPUs (AMD EPYC).", "melt and quench of the insulator on the channel with PET-MAD, 10 runs (275 atoms): 703 to 1,201 s each on 16 vCPUs (AMD EPYC, Intel Xeon).", "r²SCAN relaxation of the stack in our DFT code, 10 runs (275 atoms): 259 to 824 s each on 16 vCPUs (AMD EPYC, Intel Xeon)."]}